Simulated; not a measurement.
{"formula": "LiBaH3", "space_group": "Pm-3m", "property": "effective masses", "method": {"name": "r²SCAN without spin–orbit coupling or phonons, as the bare bands' conductivity masses, averaged over each edge's carriers at 300 K", "program": "The DFT code and BoltzTraP2 26.3.1", "known_error": "In our tests against HSE06 with spin–orbit coupling, r²SCAN's mean masses were 8% off for the electrons of 12 semiconductors and 13% off for the holes of nine, which were mostly too light."}, "notes": ["The distance to the next band is the least at one k-point, among the states within 0.1 eV of the edge.", "The remaining notes are on the crystal's structure and ground state.", "The gap in r²SCAN is typically 20 to 30% too narrow, by our tests."], "caution": "The crystal's structure or ground state is in some doubt; see the notes after the results.", "values": {"electron_mass_mₑ": 0.43, "electron_density_of_states_mass_mₑ": 0.88, "effective_density_of_conduction_states_at_300_K_per_cm3": 2.1e+19, "conduction_bottom_at": "M", "distance_to_the_next_conduction_band_eV": 2.13, "hole_mass_mₑ": 0.42, "hole_density_of_states_mass_mₑ": 0.89, "effective_density_of_valence_states_at_300_K_per_cm3": 2.1e+19, "valence_top_at": "X", "distance_to_the_next_valence_band_eV": 1.86}, "structure": {"cell": {"a": 3.999}, "sites": [["Li", "1a", 0, 0, 0], ["Ba", "1b", 0.5, 0.5, 0.5], ["H", "3d", 0.5, 0, 0]], "relaxed_in": "r²SCAN", "starting_structure": "a calculated one from the Materials Project"}, "ground_state": {"method": "r²SCAN", "program": "dft", "energy_above_hull_meV_per_atom": 0, "magnetic_order": "none"}, "notes_on_the_results": {"notes": ["The remaining notes are on the crystal's structure and ground state.", "Learned potentials relaxed some other structures of this formula and put them higher, and DFT didn't calculate them, so one may still be lower."]}, "run_times": {"this_property": ["r²SCAN single point with band energies, 6 runs (5 atoms, 128 k-points): from 4 s (bands at 44 k-points) to 10 s (bands at 320 k-points) on 4 vCPUs (AMD EPYC), summing to 42 s.", "BoltzTraP2, band interpolation and Boltzmann transport (5 atoms, 2 bands, 330 irreducible k-points): 27 s on 4 vCPUs (AMD EPYC).", "Together these used 4.6 vCPU-minutes."]}}